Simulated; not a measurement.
{"series": "Permittivity and gap: rutile TiO₂ with 1 La for Ti in 8 formula units, made neutral, in the lowest arrangement found, stress-free", "what_changes": "what makes it neutral", "about": "These values are gathered from the members' own records, and the series may have further members that aren't given here. A pair of members is compared in the methods that have both. The methods disagree on it if two put it in opposite orders, each by more than any stated margin, and it's otherwise too close to tell if one is within that margin. Signs are counted likewise. A percentage is null where the mean size is within the margin. Agreement between methods doesn't show that they're right.", "quantities": [{"quantity": "1000 over the mean static permittivity", "methods_and_checks": ["DFT in VASP at 0 K, in small ordered cells, from structures that the learned potential PET-MAD proposed. Each functional has its own relaxations. A ferroelectric cell's permittivity is that of one frozen domain. So a dopant or strain that makes it more polar can lower it here, and yet raise it at room temperature, by bringing the Curie point nearer. No such permittivity has a check against measurements. Of the checks against measurements that bear on such cells, r²SCAN+rVV10 passed 1 and missed 3, as the members' records say. It missed the check of changes with doping and alloying. A doped cell is one arrangement in one shape of cell, either of which can decide the sign of a change. Undoped rutile TiO₂ is much too soft here. Its permittivity in r²SCAN+rVV10 is about 270 along a and 440 along c, against a measured 90 and 167 at room temperature, and 115 and 251 at 4 K (Samara and Peercy). So it probably turns polar too readily with strain or dopants. In PBEsol even the stress-free crystal distorts, by its vibration at (½, ½, ¼), which the real one doesn't."], "members": [{"member": "1 Cl for O", "note": "By formal charges, its ions' shifts give a polarisation in µC/cm² of 16.7 in r²SCAN+rVV10, 17.1 in PBEsol and 17.7 in the LDA. Its own record lists a doubt.", "r²SCAN+rVV10": 21.5, "PBEsol": 17.7, "LDA": 20.7}, {"member": "1 F for O", "note": "By formal charges, its ions' shifts give a polarisation in µC/cm² of 4.3 in r²SCAN+rVV10, 4.6 in PBEsol and 4.8 in the LDA. Its own record lists a doubt.", "r²SCAN+rVV10": 25.6, "PBEsol": 26.0, "LDA": 29.3}, {"member": "1 P for Ti", "note": "As the cell repeats, its added La and P atoms form endless rows of sites under 4.7 Å apart. By formal charges, its ions' shifts give a polarisation in µC/cm² of 49.6 in r²SCAN+rVV10, 49.5 in PBEsol and 49.6 in the LDA. Its own record lists a doubt.", "r²SCAN+rVV10": 40.8, "PBEsol": 40.2, "LDA": 43.2}, {"member": "1 Sb for Ti", "note": "As the cell repeats, its added Sb and La atoms form endless sheets of sites under 4.7 Å apart. By formal charges, its ions' shifts give a polarisation in µC/cm² of 7.3 in r²SCAN+rVV10, 6.1 in PBEsol and 8.4 in the LDA. Its own record lists a doubt.", "r²SCAN+rVV10": 26.8, "PBEsol": 27.2, "LDA": 22.5}, {"member": "1 Ta for Ti", "note": "As the cell repeats, its added La and Ta atoms form endless rows of sites under 4.7 Å apart. By formal charges, its ions' shifts give a polarisation in µC/cm² of 19 in r²SCAN+rVV10, 22.7 in PBEsol and 16.9 in the LDA. The rutile cell ends in another form in PBEsol than in the LDA, so their values are for different structures, in which some distances differ by about 0.5 Å or more, even at one volume. Its own record lists a doubt.", "r²SCAN+rVV10": 26.0, "PBEsol": 30.1, "LDA": 24.0}, {"member": "1 V for Ti", "note": "As the cell repeats, its added La and V atoms form endless rows of sites under 4.7 Å apart. By formal charges, its ions' shifts give a polarisation in µC/cm² of 15.2 in r²SCAN+rVV10, 17.6 in PBEsol and 16.2 in the LDA. Its own record lists a doubt.", "r²SCAN+rVV10": 28.8, "PBEsol": 28.5, "LDA": 28.6}, {"member": "1 interstitial H", "note": "By formal charges, its ions' shifts give a polarisation in µC/cm² of 7.5 in r²SCAN+rVV10, 7.6 in PBEsol and 7.7 in the LDA. Its own record lists a doubt.", "r²SCAN+rVV10": 24.9, "PBEsol": 24.9, "LDA": 27.8}, {"member": "1 interstitial Li", "note": "As the cell repeats, its added La and Li atoms form endless rows of sites under 4.7 Å apart. By formal charges, its ions' shifts give a polarisation in µC/cm² of 22.5 in r²SCAN+rVV10, 24 in PBEsol and 22.2 in the LDA. Its own record lists a doubt.", "r²SCAN+rVV10": 27.1, "PBEsol": 27.4, "LDA": 28.6}], "agreement": {"margin": 0.5, "all methods": {"on_each_member's_sign": {"agree": 8, "disagree": 0}, "on_each_pair's_order": {"agree": 17, "disagree": 9, "too_close_to_tell": 2}}, "PBEsol against r²SCAN+rVV10": {"on_each_member's_sign": {"agree": 8, "disagree": 0}, "on_each_pair's_order": {"agree": 23, "disagree": 3, "too_close_to_tell": 2}, "mean_difference": 0.0625, "mean_absolute_difference_as_percent_of_the_mean_size": 4.5, "mean_absolute_difference_in_changes_between_members_as_percent_of_their_mean_size": 39.2}, "LDA against r²SCAN+rVV10": {"on_each_member's_sign": {"agree": 8, "disagree": 0}, "on_each_pair's_order": {"agree": 19, "disagree": 6, "too_close_to_tell": 3}, "mean_difference": 0.4, "mean_absolute_difference_as_percent_of_the_mean_size": 8.0, "mean_absolute_difference_in_changes_between_members_as_percent_of_their_mean_size": 57.4}}}, {"quantity": "the permittivity between fields of ±1 MV/cm along the most polarisable axis", "methods_and_checks": ["DFT in VASP at 0 K, in small ordered cells, from structures that the learned potential PET-MAD proposed. Each functional has its own relaxations. Of the checks against measurements that bear on such cells, r²SCAN+rVV10 passed none and missed 1, as the members' records say. A doped cell is one arrangement in one shape of cell, either of which can decide the sign of a change."], "members": [{"member": "1 Cl for O", "note": "Its own record lists a doubt.", "r²SCAN+rVV10": 50.1, "PBEsol": 61.1, "LDA": 50.3}, {"member": "1 F for O", "note": "Its own record lists a doubt.", "r²SCAN+rVV10": 51.8, "PBEsol": 48.3, "LDA": 43.5}, {"member": "1 P for Ti", "note": "As the cell repeats, its added La and P atoms form endless rows of sites under 4.7 Å apart. Its own record lists a doubt.", "r²SCAN+rVV10": 28.2, "PBEsol": 27.3, "LDA": 26.0}, {"member": "1 Sb for Ti", "note": "As the cell repeats, its added Sb and La atoms form endless sheets of sites under 4.7 Å apart. Its own record lists a doubt.", "r²SCAN+rVV10": 51.5, "PBEsol": 50.3, "LDA": 70.6}, {"member": "1 Ta for Ti", "note": "As the cell repeats, its added La and Ta atoms form endless rows of sites under 4.7 Å apart. The rutile cell ends in another form in PBEsol than in the LDA, so their values are for different structures, in which some distances differ by about 0.5 Å or more, even at one volume. Its own record lists a doubt.", "r²SCAN+rVV10": 50.5, "PBEsol": 43.6, "LDA": 52.4}, {"member": "1 V for Ti", "note": "As the cell repeats, its added La and V atoms form endless rows of sites under 4.7 Å apart. Its own record lists a doubt.", "r²SCAN+rVV10": 36.3, "PBEsol": 38.8, "LDA": 41.6}, {"member": "1 interstitial H", "note": "Its own record lists a doubt.", "r²SCAN+rVV10": 54.9, "PBEsol": 52.6, "LDA": 47.3}, {"member": "1 interstitial Li", "note": "As the cell repeats, its added La and Li atoms form endless rows of sites under 4.7 Å apart. Its own record lists a doubt.", "r²SCAN+rVV10": 55.3, "PBEsol": 53.2, "LDA": 51.8}], "agreement": {"margin": 1.6, "all methods": {"on_each_member's_sign": {"agree": 8, "disagree": 0}, "on_each_pair's_order": {"agree": 15, "disagree": 9, "too_close_to_tell": 4}}, "PBEsol against r²SCAN+rVV10": {"on_each_member's_sign": {"agree": 8, "disagree": 0}, "on_each_pair's_order": {"agree": 19, "disagree": 3, "too_close_to_tell": 6}, "mean_difference": -0.425, "mean_absolute_difference_as_percent_of_the_mean_size": 8.0, "mean_absolute_difference_in_changes_between_members_as_percent_of_their_mean_size": 55.5}, "LDA against r²SCAN+rVV10": {"on_each_member's_sign": {"agree": 8, "disagree": 0}, "on_each_pair's_order": {"agree": 15, "disagree": 5, "too_close_to_tell": 8}, "mean_difference": 0.612, "mean_absolute_difference_as_percent_of_the_mean_size": 12.7, "mean_absolute_difference_in_changes_between_members_as_percent_of_their_mean_size": 95.2}}}, {"quantity": "the gap, in eV", "methods_and_checks": ["DFT in VASP at 0 K, in small ordered cells, from structures that the learned potential PET-MAD proposed. Each functional has its own relaxations, but for the hybrids and any G₀W₀, which are on the r²SCAN+rVV10 structures. Of the checks against measurements that bear on such cells, HSE06 passed 1 and missed none, as the members' records say. A doped cell is one arrangement in one shape of cell, either of which can decide the sign of a change."], "members": [{"member": "1 Cl for O", "note": "Its own record lists a doubt.", "r²SCAN+rVV10": 2.82, "PBEsol": 2.46, "LDA": 2.38, "HSE06": 4.02, "dielectric-dependent hybrid": 3.97}, {"member": "1 F for O", "note": "Its own record lists a doubt.", "r²SCAN+rVV10": 3.04, "PBEsol": 2.69, "LDA": 2.67, "HSE06": 4.27, "dielectric-dependent hybrid": 4.29}, {"member": "1 P for Ti", "note": "As the cell repeats, its added La and P atoms form endless rows of sites under 4.7 Å apart. Its own record lists a doubt.", "r²SCAN+rVV10": 3.23, "PBEsol": 2.86, "LDA": 2.84, "HSE06": 4.44, "dielectric-dependent hybrid": 4.61}, {"member": "1 Sb for Ti", "note": "As the cell repeats, its added Sb and La atoms form endless sheets of sites under 4.7 Å apart. Its own record lists a doubt.", "r²SCAN+rVV10": 2.64, "PBEsol": 2.29, "LDA": 2.22, "HSE06": 3.87, "dielectric-dependent hybrid": 3.86}, {"member": "1 Ta for Ti", "note": "As the cell repeats, its added La and Ta atoms form endless rows of sites under 4.7 Å apart. The rutile cell ends in another form in PBEsol than in the LDA, so their values are for different structures, in which some distances differ by about 0.5 Å or more, even at one volume. Its own record lists a doubt.", "r²SCAN+rVV10": 2.92, "PBEsol": 2.7, "LDA": 2.37, "HSE06": 4.13, "dielectric-dependent hybrid": 4.15}, {"member": "1 V for Ti", "note": "As the cell repeats, its added La and V atoms form endless rows of sites under 4.7 Å apart. Its own record lists a doubt.", "r²SCAN+rVV10": 2.53, "PBEsol": 2.21, "LDA": 2.13, "HSE06": 3.71, "dielectric-dependent hybrid": 3.73}, {"member": "1 interstitial H", "note": "Its own record lists a doubt.", "r²SCAN+rVV10": 3.0, "PBEsol": 2.67, "LDA": 2.64, "HSE06": 4.22, "dielectric-dependent hybrid": 4.2}, {"member": "1 interstitial Li", "note": "As the cell repeats, its added La and Li atoms form endless rows of sites under 4.7 Å apart. Its own record lists a doubt.", "r²SCAN+rVV10": 3.14, "PBEsol": 2.79, "LDA": 2.74, "HSE06": 4.36, "dielectric-dependent hybrid": 4.4}], "agreement": {"margin": 0.02, "all methods": {"on_each_member's_sign": {"agree": 8, "disagree": 0}, "on_each_pair's_order": {"agree": 24, "disagree": 1, "too_close_to_tell": 3}}, "PBEsol against r²SCAN+rVV10": {"on_each_member's_sign": {"agree": 8, "disagree": 0}, "on_each_pair's_order": {"agree": 25, "disagree": 1, "too_close_to_tell": 2}, "mean_difference": -0.331, "mean_absolute_difference_as_percent_of_the_mean_size": 11.4, "mean_absolute_difference_in_changes_between_members_as_percent_of_their_mean_size": 16.1}, "LDA against r²SCAN+rVV10": {"on_each_member's_sign": {"agree": 8, "disagree": 0}, "on_each_pair's_order": {"agree": 27, "disagree": 0, "too_close_to_tell": 1}, "mean_difference": -0.416, "mean_absolute_difference_as_percent_of_the_mean_size": 14.3, "mean_absolute_difference_in_changes_between_members_as_percent_of_their_mean_size": 21.7}, "HSE06 against r²SCAN+rVV10": {"on_each_member's_sign": {"agree": 8, "disagree": 0}, "on_each_pair's_order": {"agree": 28, "disagree": 0}, "mean_difference": 1.21, "mean_absolute_difference_as_percent_of_the_mean_size": 41.6, "mean_absolute_difference_in_changes_between_members_as_percent_of_their_mean_size": 6.6}, "dielectric-dependent hybrid against r²SCAN+rVV10": {"on_each_member's_sign": {"agree": 8, "disagree": 0}, "on_each_pair's_order": {"agree": 28, "disagree": 0}, "mean_difference": 1.24, "mean_absolute_difference_as_percent_of_the_mean_size": 42.4, "mean_absolute_difference_in_changes_between_members_as_percent_of_their_mean_size": 25.4}}}]}